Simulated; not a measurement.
{"property": "migration barrier of a dopant or an impurity", "host": "Mo", "host_structure": "bcc", "guest": "Zr", "defect": "Zr on a site of Mo, paired with a vacancy of Mo", "definition": "The highest point of the lowest path that was found on which the guest can travel without end in at least one direction, counted from the defect's lowest form (a form is a relaxed local minimum). As for diffusion in equilibrium, the path needn't pass through that form, though a guest that starts there has to get out of it first. Only paths on which the vacancy stays within 4.5 Å of the guest's site count, so the path has any way that the vacancy needs round the guest as well as their exchange. It leaves out the energy to form the vacancy.", "method": "Plane-wave PAW DFT in our DFT code, on the host's r²SCAN lattice, with the supercell fixed and all atoms free. Forms were relaxed from many starts and joined by climbing-image elastic bands, in r²SCAN at 420 eV, in 128 sites with 2×2×2 k-points. In all it took 10 relaxations and 11 bands in r²SCAN. r²SCAN's barrier is from single points on the deciding structures, at 520 eV with 4×4×4 k-points. It has no spin polarisation. There is no zero-point, thermal, spin–orbit or added dispersion term.", "known_errors": "r²SCAN missed 10 measured activation energies of solutes in Cu and Al by 0.23 eV on average (at worst 0.56 too low). No other host was checked. The search can miss a lower form or path. A second one, with other random starts and twice the effort, moved 3 of 97 barriers by over 0.1 eV. VASP, on the same structures, came within 0.02 eV of 18 r²SCAN barriers of closed-shell defects in hosts with a gap, on average, and 0.11 at worst.", "migration_barrier_eV": {"r2SCAN": 1.54}, "r2SCAN_barrier_is_for_travel": "in all three dimensions", "highest_hop_in_which_the_guest_moves": {"top_over_the_lowest_form_eV": {"r2SCAN": 0.79}, "top_over_its_own_lower_end_in_r2SCAN_as_relaxed_eV": 0.72}, "diffusion_by_thermal_vacancies": {"about": "The activation energy is the formation energy, less the binding (positive if they attract), plus the migration barrier, all in r²SCAN.", "r2SCAN_vacancy_formation_eV": 3.07, "r2SCAN_binding_of_the_lowest_pair_eV": 0.16, "r2SCAN_activation_energy_eV": 4.46}, "directions": {"about": "These are r²SCAN's as relaxed, and those by extent count from form A. Directions and planes are in the conventional cell, and stand for their equivalents, which together may span more dimensions than one path does. All but the lowest had a lighter search, and so are upper bounds.", "r2SCAN_barriers_by_extent_of_travel_eV": {"in all three dimensions": 1.46}}, "path": {"about": "Structures and energies here are r²SCAN's as relaxed, before the final single points, and energies count from form A. A letter stands for all of a form's copies by symmetry, and a hop may be taken either way. Up to five of the lowest forms are listed, with those on the path. Other atoms than those named may lie well off their sites.", "forms": {"A": {"r2SCAN_energy_eV": 0.0, "is": "Zr on a site of Mo, with a site of Mo empty 2.7 Å from its own. Nearest to the guest are 13 Mo at 2.75 to 3.26 Å."}, "B": {"r2SCAN_energy_eV": 0.17, "is": "Zr on a site of Mo, with a site of Mo empty 4.5 Å from its own. Nearest to the guest are 8 Mo at 2.78 to 2.79 Å and 6 Mo at 3.16 to 3.18 Å."}, "C": {"r2SCAN_energy_eV": 0.38, "is": "Zr on a site of Mo, with a site of Mo empty 3.1 Å from its own. Nearest to the guest are 8 Mo at 2.77 to 2.80 Å and 5 Mo at 3.16 to 3.22 Å."}}, "hops": [{"hop": 1, "between": ["A", "B"], "largest_moves": "Mo by 2.6 Å", "r2SCAN_energies_along_it_eV": [0.0, 0.43, 1.08, 1.32, 1.46, 1.2, 0.52, 0.17], "is_the_highest": true}, {"hop": 2, "between": ["A", "A"], "largest_moves": "Zr by 2.3 Å", "r2SCAN_energies_along_it_eV": [0.0, 0.21, 0.58, 0.72, 0.62, 0.2, 0.0]}], "a_sequence_of_hops_that_repeats": [1, 1, 2], "at_the_highest_saddle": "Nearest to the guest are 7 Mo at 2.75 to 2.85 Å and 7 Mo at 3.13 to 3.21 Å."}, "r2SCAN_as_relaxed_by_sites_in_the_supercell_eV": {"128": 1.46}, "structures": {"about": "The cells are the host's r²SCAN ones. The atoms are those within 4.5 Å of the guest, in Å from it, as r²SCAN relaxed them. The saddle needn't lie beside the lowest form.", "space_group": "Im-3m (229)", "conventional_cell_ang": [[3.151, 0.0, 0.0], [0.0, 3.151, 0.0], [0.0, 0.0, 3.151]], "supercell_ang": [[0.0, 12.605, 0.0], [12.605, 0.0, 0.0], [0.0, 0.0, -12.605]], "lowest_form": ["Zr 0.00 0.00 0.00", "Mo -1.74 1.51 -1.51", "Mo 1.51 1.51 1.74", "Mo 1.51 -1.74 -1.51", "Mo -1.71 1.48 1.71", "Mo -1.71 -1.71 -1.48", "Mo 1.48 -1.71 1.71", "Mo -1.70 -1.71 1.71", "Mo -0.14 3.07 0.14", "Mo -0.13 -0.14 -3.07", "Mo 3.07 -0.14 0.14", "Mo -3.26 -0.11 0.11", "Mo -0.11 -3.26 0.11", "Mo -0.11 -0.11 3.26", "Mo -0.10 3.01 -3.01", "Mo 3.01 -0.10 -3.01", "Mo 3.01 3.01 0.10", "Mo -3.29 -0.12 -3.04", "Mo -0.12 -3.29 -3.04", "Mo -3.29 3.04 0.12", "Mo -0.12 3.04 3.29", "Mo 3.04 -3.29 0.12", "Mo 3.04 -0.12 3.29"], "highest_saddle": ["Zr 0.00 0.00 0.00", "Mo -1.65 1.55 -1.55", "Mo 1.57 -1.64 -1.57", "Mo 1.57 1.57 1.64", "Mo 1.56 -1.64 1.64", "Mo -1.64 1.55 1.66", "Mo -1.65 -1.66 -1.55", "Mo -1.64 -1.64 1.64", "Mo 3.13 -0.04 0.04", "Mo 0.97 2.12 -2.12", "Mo -0.07 3.16 0.11", "Mo -0.07 -0.11 -3.16", "Mo -3.20 -0.05 0.05", "Mo -0.03 -3.21 0.05", "Mo -0.03 -0.05 3.21", "Mo 3.10 -0.03 -3.10", "Mo 3.10 3.10 0.03", "Mo -3.20 3.11 0.05", "Mo -3.20 -0.05 -3.11", "Mo 3.12 -3.21 0.05", "Mo 3.12 -0.05 3.21", "Mo -0.04 3.11 3.24", "Mo -0.04 -3.24 -3.11"]}, "warnings_in_any_run_including_those_set_aside": {"cutoff_below_recommended": "The cutoff of 420 eV is below the recommended 500 eV."}, "run_times": ["a stretch of the search, which is many r²SCAN relaxations and elastic bands, in our DFT code, 2 runs (127 atoms): 1,659 to 6,724 s each on 32 vCPUs (AMD EPYC).", "r²SCAN single point, at the higher cutoff and on the finer mesh, in our DFT code, 4 runs (127 atoms): 967 to 1,205 s each on 16 vCPUs (AMD EPYC).", "r²SCAN relaxation and single point of a cell without the pair, in our DFT code, 3 runs (127 to 128 atoms): 394 to 1,234 s each on 16 vCPUs (AMD EPYC).", "r²SCAN relaxation and single point of a cell without the pair, in our DFT code, 2 runs (127 to 128 atoms): 544 to 641 s each on 32 vCPUs (AMD EPYC)."]}